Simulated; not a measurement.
{"formula": "CuZn2GaSe4", "space_group": "R3m", "property": "optical response and colour of a metal", "method": {"name": "r²SCAN", "program": "dft", "known_error": "In our tests on 21 metals, its reflectance near 633 nm missed the measured one by 4 percentage points in the median, but by 19 to 28 in copper, TiN and AuAl₂, and in an earlier test by 38 in VN."}, "notes": ["The spectrum is that of independent particles, without local fields or spin–orbit coupling. The free electrons' damping isn't calculated, but taken as 0.1 eV. The transitions between bands are smeared by 0.1 eV, and their lifetimes, which would smooth peaks and dips, are left out.", "A reflectance is a flat surface's at normal incidence, and the colour is that of its mirror reflection in daylight. They and ε are means over polarisations. The film is free-standing and has that mean ε, and the sunlight is AM1.5G. The sphere is far smaller than the wavelength, and a value for a range is a mean over photon energy.", "The lowest plasmon is taken as the first energy at which ε₁ rises through zero with an ε₂ under 2, or under 5 if that zero is sharp. The strongest peak of energy loss can lie far higher. Over 8 eV ε₁ often grazes zero, so the plasmon can be many eV wide, and another zero could have counted. Its energy hasn't been tested against measurement.", "The remaining notes are on the crystal's structure and ground state.", "r²SCAN puts Cu's and Ag's filled d levels too high, so such a compound's gap is typically 0.6 to 1.1 eV too narrow, and can close."], "caution": "The crystal's structure or ground state is in some doubt; see the notes after the results.", "structure": {"cell": {"a": 4.017, "c": 38.998}, "sites": [["Cu", "3a", 0, 0, 0], ["Zn", "3a", 0, 0, 0.2622], ["Zn", "3a", 0, 0, 0.5114], ["Ga", "3a", 0, 0, 0.7588], ["Se", "3a", 0, 0, 0.0683], ["Se", "3a", 0, 0, 0.3234], ["Se", "3a", 0, 0, 0.5723], ["Se", "3a", 0, 0, 0.8216]], "relaxed_in": "r²SCAN", "starting_structure": "a calculated one from the Alexandria database"}, "values": {"unscreened_plasma_energy_of_free_electrons_eV": 1.58, "least_unscreened_plasma_energy_over_polarisations_eV": 0.87, "polarisation_of_plasmon_and_onset": "across c", "lowest_plasmon_eV": 17.1, "interband_onset_eV": null, "reflectance_percent": {"450 nm": 22, "550 nm": 21, "633 nm": 18, "650 nm": 17}, "permittivity_at_633_nm": {"ε1": 5.6, "ε2": 1.9}, "interband_ε2": {"0.5 eV": 7.7, "0.75 eV": 5.9, "1 eV": 2.2, "1.25 eV": 2.5, "1.5 eV": 4.1, "2 eV": 1.8, "3 eV": 2.9, "5 eV": 9.3}, "colour_CIELAB": {"L*": 53, "a*": -2, "b*": -3, "C*": 4}, "sunlight_absorbed_by_an_opaque_piece_percent": 75, "daylight_through_a_10_nm_film_percent": 73, "width_of_hyperbolic_range_eV": 0.15, "absorption_of_a_small_sphere_in_water_um2_per_um3": {"400 to 700 nm": 5.4, "700 to 1350 nm": 8.5}, "mean_interband_ε2_from_800_to_2500_nm": 4.4}, "ground_state": {"method": "r²SCAN", "program": "dft", "energy_above_hull_meV_per_atom": 107, "magnetic_order": "none"}, "notes_on_the_results": {"notes": ["The free electrons' plasma energy is 1.58 eV (1.8 across c and 0.9 along c). The plasmon is given for light polarised across c, where the crystal conducts best. That polarisation's ε₁ first rises through zero at 1.09 eV, but with an ε₂ of 2.2 that is too damped to count as a plasmon. With such a loss a zero counts only if its width is under a fifth of its energy, and this one's width is 0.27 eV, which depends on the assumed damping. The lowest zero that is sharp, or has little loss, is the plasmon at 17.10 eV.", "Up to 8 eV, the mean ε₂ of the transitions between bands has local peaks of 4.1 at 1.5 eV and 11 at 5.2 eV. For light polarised across c, the ε₂ of the transitions between bands is already over 1 at 0.3 eV, the lowest energy that is looked at, so no onset is given. A clear window, in which it stays under 1 just above the plasmon, is looked for only where the plasmon lies under 5 eV.", "At 633 nm, depending on the polarisation, it reflects 16% across c and 21% along c, a contrast of 5 points.", "Between 0.5 and 5 eV, a small sphere of it in water absorbs with its most prominent peak at 0.96 eV, where its cross-section for each volume is 20 μm² per μm³ and ε is −2.6 + 3.2i for the polarisation that absorbs most. By 5 eV that cross-section has risen further, to 24. The sphere's plasmon needs ε₁ near −3.5 and a small ε₂.", "From 0.76 eV to 0.91 eV the crystal is hyperbolic: ε₁ is negative for one polarisation and positive for another, and in both larger in size than ε₂. The loss matters least at 0.84 eV, where ε is −5.9 + 5.2i across c and 9.3 + 1.9i along c. Its lower end is set by the negative ε₁, and just beyond it ε is −8.5 + 8.7i across c. Its upper end is set by the negative ε₁, and just beyond it ε is −3.6 + 3.7i across c.", "The remaining notes are on the crystal's structure and ground state.", "Another structure of this formula, one from the Materials Project in space group I-42m, lies 103 meV per atom below the crystal."]}, "run_times": {"this_property": ["r²SCAN single point with independent-particle optics (8 atoms, 432 k-points, 52 empty bands): 48 min on 4 vCPUs (AMD EPYC)."]}}